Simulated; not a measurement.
{"formula": "InPO4", "space_group": "Pnma", "property": "lattice thermal conductivity", "of": {"temperature_K": 600}, "method": {"name": "the phonons' Boltzmann equation with three-phonon, four-phonon and isotope scattering, and wave-like tunnelling between branches, on forces from r²SCAN", "program": "The DFT code, phono3py 4.13 and FourPhonon 1.3, with our own scripts for the force constants", "known_error": "In our test of r²SCAN near 300 K on 7 crystals with such strongly damped phonons, it was typically a factor of 1.4 from the measured value, and mostly too low."}, "notes": ["The crystal is taken as perfectly ordered, and any mixing of its elements on one kind of site, as in a solid solution, would usually lower the conductivity, and greatly if their masses differ widely.", "The conductivity is a mean over directions, for the perfect lattice as it is at 0 K, whether or not that survives to this temperature.", "The force constants were fitted to the forces in 58 randomly displaced supercells, with Born charges found by perturbation theory with r²SCAN.", "The strongest bonds set the cubic forces' share, which says little of a loosely held atom.", "The carriers' medians are weighted by the heat that each mode carries, and that of the free path needn't be the product of the other two. These medians follow whichever modes still carry the heat, so more scattering can raise them.", "Branches are counted from the lowest at each wavevector.", "The phonons' mesh has 225 wavevectors, and a listed mode's share of the heat is that of all its equivalent wavevectors together. The modes nearest Γ also stand for the longer waves that the mesh misses, so their shares, and those of the lowest frequencies, depend on the mesh. The four-phonon rates are sampled at random, so the lifetime and share of a mode that is scattered mostly that way can be far off.", "Tunnelling between branches is in the conductivity, and is left out of the shares of the heat and of the medians.", "The grains' walls are taken to scatter every phonon. The values by axis within one grain have the bulk crystal's tunnelling.", "An element's sites are numbered in the order in which the structure lists them.", "Wavevectors q are in the reciprocal axes of the conventional cell.", "The remaining notes are on the crystal's structure and ground state.", "A real form can lie above another if it is made at high pressure or temperature. DFT can also misrank two forms, as r²SCAN puts rutile above anatase, and hcp Co above bcc.", "The gap in r²SCAN is typically 20 to 30% too narrow, by our tests."], "caution": "Some of these results are doubtful; see the notes after them.", "values": {"conductivity_W_per_m_K": 2.2, "conductivity_by_axis_W_per_m_K": {"a": 2.4, "b": 2.2, "c": 1.9}, "isotopically_pure_conductivity_W_per_m_K": 2.2, "conductivity_in_100_nm_grains_W_per_m_K": 1.8, "conductivity_by_axis_within_one_100_nm_grain_W_per_m_K": {"a": 1.9, "b": 2.0, "c": 1.6}, "frequency_below_which_heat_is_carried_in_100_nm_grains_cm-1": {"50%": 77, "90%": 281}, "percent_of_heat_by_the_lowest_three_branches_in_100_nm_grains": 49, "lattice_thermal_diffusivity_mm2_per_s": 0.75, "isochoric_heat_capacity_MJ_per_m3_K": 2.89, "heat_carriers": {"median_free_path_nm": 11, "median_speed_km_per_s": 2.9, "median_lifetime_ps": 3.3, "percent_of_heat_capacity_that_carries_half_the_heat": 0.55}, "frequency_below_which_heat_is_carried_cm-1": {"50%": 58, "90%": 234}, "percent_of_heat_by_frequency_cm-1": {"0 to 50": 38, "50 to 100": 31, "100 to 150": 13, "150 to 200": 5, "200 to 250": 3, "250 to 300": 2, "300 to 350": 2, "350 to 400": 0, "over 400": 5}, "percent_of_heat_by_branch": {"1": 27, "2": 20, "3": 12, "4": 3, "5": 3, "6": 5, "7 to 72": 30}, "modes_that_carry_the_most_heat": [{"branch": 3, "at": "q = (1/5, 0, 0)", "equivalent_wavevectors": 2, "frequency_cm-1": 52, "speed_km_per_s": 6.7, "lifetime_ps": 12, "percent_of_heat": 6.1}, {"branch": 1, "at": "q = (0, 0, 1/9)", "equivalent_wavevectors": 2, "frequency_cm-1": 25, "speed_km_per_s": 3.2, "lifetime_ps": 44, "percent_of_heat": 5.5}, {"branch": 1, "at": "q = (1/5, 0, 1/9)", "equivalent_wavevectors": 4, "frequency_cm-1": 33, "speed_km_per_s": 3.0, "lifetime_ps": 21, "percent_of_heat": 4.0}, {"branch": 2, "at": "q = (1/5, 1/5, 0)", "equivalent_wavevectors": 4, "frequency_cm-1": 42, "speed_km_per_s": 3.2, "lifetime_ps": 15, "percent_of_heat": 3.9}, {"branch": 1, "at": "q = (1/5, 0, 0)", "equivalent_wavevectors": 2, "frequency_cm-1": 24, "speed_km_per_s": 2.9, "lifetime_ps": 39, "percent_of_heat": 3.9}, {"branch": 2, "at": "q = (1/5, 1/5, 1/9)", "equivalent_wavevectors": 8, "frequency_cm-1": 48, "speed_km_per_s": 3.0, "lifetime_ps": 8.6, "percent_of_heat": 3.2}, {"branch": 1, "at": "q = (0, 1/5, 1/9)", "equivalent_wavevectors": 4, "frequency_cm-1": 40, "speed_km_per_s": 3.1, "lifetime_ps": 12, "percent_of_heat": 2.7}, {"branch": 3, "at": "q = (0, 1/5, 0)", "equivalent_wavevectors": 2, "frequency_cm-1": 58, "speed_km_per_s": 5.6, "lifetime_ps": 4.9, "percent_of_heat": 2.5}], "heat_capacity_weighted_anharmonic_linewidth_percent_of_frequency": 5.4, "cubic_forces_at_classical_thermal_displacements_percent_of_harmonic": 18, "four_phonon_percent_of_heat_carrying_phonons_scattering": 17, "tunnelling_percent_of_conductivity": 22}, "structure": {"cell": {"a": 8.926, "b": 6.923, "c": 4.829}, "sites": [["In", "4a", 0, 0, 0], ["P", "4c", 0.1774, 0.25, 0.4822], ["O", "4c", 0.1219, 0.25, 0.7877], ["O", "4c", 0.3527, 0.25, 0.4611], ["O", "8d", 0.1256, 0.0639, 0.3459]], "relaxed_in": "r²SCAN", "starting_structure": "a calculated one from the Materials Project"}, "ground_state": {"method": "r²SCAN", "program": "dft", "energy_above_hull_meV_per_atom": 6, "magnetic_order": "none"}, "notes_on_the_results": {"notes": ["The conductivity would be 26% higher without four-phonon scattering, and 1% higher in the relaxation-time approximation.", "Our own correction for the longest sound waves, which phono3py's mesh samples poorly, gives 13% of the conductivity.", "Tunnelling isn't calculated again for the mean values without four-phonon scattering, with one isotope of each element and in grains, but is held at 0.49 W/(m K).", "By the fitted force constants, the lowest optical mode at Γ is 62 cm⁻¹, moving the atoms mostly along c, with 51% of its kinetic energy on In, 36% on O (24% on O3 and 12% on O1) and 13% on P; and the lowest mode of the waves that double the cell, at q = (1/2, 0, 0), is 49 cm⁻¹, moving the atoms mostly along c, with 53% of its kinetic energy on In, 33% on O (21% on O3 and 10% on O1) and 14% on P.", "At 600 K its phonons are strongly damped. Heat then also shifts their frequencies, which is left out, and can change the value by a third or more.", "A separate calculation of its harmonic spectrum, by frozen waves, found no imaginary mode at its own wavevectors.", "The remaining notes are on the crystal's structure and ground state.", "The crystal lies 6 meV per atom above another structure of this formula, a measured one (COD 2310636) in space group Cmcm."]}, "run_times": {"this_property": ["Drawing of randomly displaced supercells: 3 s on 4 vCPUs (AMD EPYC).", "r²SCAN single point, 62 runs: from 7 s (72 atoms, 4 k-points) to 27 s (120 atoms, 6 k-points) on 16 vCPUs (AMD EPYC), summing to 14 min.", "r²SCAN DFPT permittivity and Born charges with their ground state (24 atoms, 36 k-points, further k-points of its own for the field's response): 22 s on 16 vCPUs (AMD EPYC).", "phono3py and FourPhonon, phonon Boltzmann transport with three-phonon scattering and randomly sampled four-phonon processes, after a fit of force constants to given forces (24 atoms, 225 three-phonon q-points): 4.5 min on 16 vCPUs (AMD EPYC).", "Together these used 5.0 vCPU-hours."]}}